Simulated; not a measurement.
{"formula": "Tl2BiP2S7", "space_group": "C2/c", "property": "the band gap in LAK, TASK, mTASK or HLE17, semilocal stand-ins for a hybrid", "method": {"name": "a meta-GGA made for gaps, starting from the crystal as relaxed in r²SCAN+rVV10", "program": "VASP 6.6.1", "settings": {"functional": "TASK"}, "run_in": "TASK", "in_general": "Each meta-GGA is self-consistent on the ground state's structure and magnetic order, without spin–orbit coupling. Against measured gaps, our mean signed errors for s–p semiconductors and for insulators over 4.5 eV were: TASK +0.1 and −0.5 eV, mTASK +0.4 and +0.5, LAK −0.2 and −2.4, HLE17 −0.3 and −1.7, and r²SCAN −0.6 and −2.5. All were low for oxides with empty d shells, and TASK averaged −0.7 in oxides and fluorides. VASP gives the levels, and our own scripts find the band edges. Any check in GPAW calls Libxc through a wrapper of our own for LAK and HLE17, and makes some of its PAW files afresh.", "caveats": ["With Tl, Pb or Bi, TASK's gaps lay 0.9 eV over the measured ones on average in our 15 tests, partly for want of spin–orbit coupling."]}, "notes": ["With Tl, Pb or Bi, TASK's gaps lay 0.9 eV over the measured ones on average in our 15 tests, partly for want of spin–orbit coupling."], "structure": {"cell": {"a": 23.042, "b": 6.69, "c": 18.422, "beta": 121.01}, "sites": [["Tl", "8f", 0.0095, 0.0288, 0.3831], ["Tl", "8f", 0.1799, 0.4966, 0.5258], ["Bi", "8f", 0.1616, 0.4525, 0.7452], ["P", "8f", 0.049, 0.4773, 0.811], ["P", "8f", 0.163, 0.0065, 0.1351], ["S", "8f", 0.0256, 0.48, 0.9006], ["S", "8f", 0.098, 0.2237, 0.8095], ["S", "8f", 0.0986, 0.2301, 0.5842], ["S", "8f", 0.1013, 0.2804, 0.308], ["S", "8f", 0.1051, 0.257, 0.1005], ["S", "8f", 0.218, 0.032, 0.765], ["S", "8f", 0.2288, 0.0124, 0.0911]], "relaxed_in": "r²SCAN+rVV10", "starting_structure": "a measured one from the Crystallography Open Database"}, "values": {"band_gap_in_TASK_in_eV": 2.86, "excess_of_the_least_direct_gap_over_the_band_gap_in_TASK_in_eV": 0.11}, "notes_on_the_results": {"notes": ["Band gap in TASK, by VASP, on the structure that r²SCAN+rVV10 gave: 2.86 eV, indirect, from the zone-boundary point k = (0.5, 0.5, 0) to a point near k = (0.36, 0, −0.38). The least direct gap is 2.97 eV, at Γ. Here k is in the reciprocal axes of the conventional cell.", "Band gap in r²SCAN+rVV10 itself, by our DFT code in the ground state: 2.29 eV, indirect, from a point near k = (0, 0.33, 0) to a point near k = (0.31, 0, −0.38)."]}, "run_times": {"this_calculation": ["VASP, TASK ground state and band-edge search (48 atoms, 10 k-points): 2.6 h on 16 vCPUs (Intel Xeon)."]}}